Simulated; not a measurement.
{"formula": "BaPd2Si", "space_group": "Pmmn", "property": "orbital make-up of the electronic states", "method": {"name": "r²SCAN, with Löwdin's projections of the states", "program": "our DFT code", "known_error": "In our tests on 61 crystals, our DFT code and VASP agreed within 0.05 eV on a centre and 1 point on a share nine times in ten, but another choice of orbitals often changes a share by 10 to 60% of itself, and typically moves a centre by 0.1 eV, or by 0.3 for an early metal's d and 0.7 for a metal's p."}, "notes": ["Our DFT code projects the states on free atoms' orbitals, made orthogonal by Löwdin's method, and our own script averages over energy, so counts and shares are approximate.", "A shell's centre is the mean energy of the middle 80% of its filled states, over all its element's atoms, and its marks are the means around their 10% and 90% points. Its count includes its share of the bonds, so a formally empty shell has one too.", "Energies are from the Fermi level, and states are counted down to −12 eV, or −17 for Ba 5p and Si 3p. A shell may have gaps between its marks, so its centre is a mean and needn't be a level. Weight in a distant band can pull a mark far out, and the centre too.", "Densities of states are of both spins, and are converged to about 5%, except beside narrow peaks and in dips. Those at the Fermi level are averaged over about 0.1 eV, so beside a steep edge they take in its tail.", "The rest of the states lies in shells that aren't named, such as most elements' outer s, or in no orbital, as between the atoms. Most metals' empty p shells aren't projected on, so their neighbours' counts and shares take in part of that weight.", "The empty d shell of Ba is projected on for the shares, and not for the counts.", "The d shell of Ba is wide enough to take in part of the neighbours' states, so its weight at the Fermi level can be too high.", "These states are calculated without spin–orbit coupling, which would split Ba 5p."], "structure": {"origin_choice": 2, "cell": {"a": 4.291, "b": 6.931, "c": 6.156}, "sites": [["Ba", "2a", 0.25, 0.25, 0.1302], ["Pd", "4e", 0.25, 0.0569, 0.6186], ["Si", "2b", 0.25, 0.75, 0.4032]], "relaxed_in": "r²SCAN", "starting_structure": "a calculated one from the Alexandria database"}, "values": {"filled_shells": {"Ba 5p": {"electrons_per_atom": 6.0, "centre_eV": -14.11, "lower_mark_eV": -14.3, "upper_mark_eV": -13.8}, "Pd 4d": {"electrons_per_atom": 9.4, "centre_eV": -3.52, "lower_mark_eV": -5.2, "upper_mark_eV": -2.1}, "Si 3p": {"electrons_per_atom": 3.2, "centre_eV": -3.23, "lower_mark_eV": -5.6, "upper_mark_eV": -0.6}}, "states_at_the_fermi_level_per_eV_per_atom": 0.37, "mean_states_per_eV_per_atom_in_ranges_from_the_fermi_level": {"−1.5 to 0 eV": 0.36, "−0.3 to 0 eV": 0.31, "0 to 0.3 eV": 0.48, "0 to 1.5 eV": 0.62}, "shares_at_the_fermi_level_percent": {"Si 3p": 30, "Ba 5d": 27, "Pd 4d": 25, "the rest": 19}, "states_at_the_fermi_level_per_eV_per_atom_of_its_element": {"Ba 5d": 0.39, "Pd 4d": 0.18, "Si 3p": 0.43}}, "ground_state": {"method": "r²SCAN", "program": "our DFT code", "energy_above_hull_meV_per_atom": 8, "magnetic_order": "none"}, "notes_on_the_results": {"notes": ["Within 1.5 eV of the Fermi level the density of states, per eV and atom and averaged over about 0.1 eV, is highest (0.84) at +0.80 eV. Within 1.5 eV of the Fermi level it is lowest (0.28) at −0.30 eV."]}, "run_times": {"this_property": ["Our DFT code, r²SCAN single point with density of states, 2 runs (8 atoms, 240 k-points, 1,650-point k-mesh for the density of states): 20 to 23 s each on 16 vCPUs (AMD EPYC).", "Of these, the runs added for the analysis of the shells (methods run: r²SCAN) used 5.3 vCPU-minutes.", "Of these, the runs added for the analysis of the Fermi level (methods run: r²SCAN) used 6.1 vCPU-minutes.", "A calculation may also rest on runs that weren't added for it."]}}